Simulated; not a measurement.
{"formula": "Cr4Al8Si3", "space_group": "P-1", "property": "altermagnetism and spin splitting", "method": {"name": "r²SCAN", "program": "dft", "known_error": "Its classing of a given order agreed with a second analysis for all 137 antiferromagnets in our tests, so it is as sure as the calculated order and structure."}, "notes": ["The remaining notes are on the crystal's structure and ground state.", "r²SCAN puts the magnetic metals Cr, Fe and Co too low in energy beside many of their compounds, so one that has been made can seem unstable, most of all where that element is among its competing phases.", "r²SCAN can give a metal moments that are too large, or that the real one lacks, and can choose the wrong order."], "values": {"is_altermagnet": false, "largest_spin_moment_within_a_sphere_μB": 2.0}, "structure": {"cell": {"a": 4.892, "b": 5.156, "c": 8.843, "alpha": 106.5, "beta": 90.04, "gamma": 101.67}, "sites": [["Cr", "2i", 0.3105, 0.14, 0.6002], ["Cr", "2i", 0.3259, 0.3861, 0.1226], ["Al", "2i", 0.069, 0.1592, 0.3167], ["Al", "2i", 0.1614, 0.7025, 0.3671], ["Al", "2i", 0.4018, 0.6537, 0.6261], ["Al", "2i", 0.4907, 0.9044, 0.1288], ["Si", "1a", 0, 0, 0], ["Si", "2i", 0.1588, 0.4561, 0.877]], "relaxed_in": "r²SCAN", "starting_structure": "a calculated one from the Alexandria database"}, "ground_state": {"method": "r²SCAN", "program": "dft", "energy_above_hull_meV_per_atom": 129, "magnetic_order": "antiferromagnetic"}, "notes_on_the_results": {"notes": ["In the calculated order, spins are parallel out to 3.16 Å, and opposed in all of the Cr1–Cr1 pairs at 3.35 Å and in all of the Cr2–Cr2 pairs at 4.38 Å. An element's sites are numbered as they come in the structure. The real crystal's pattern can be another.", "It isn't an altermagnet, since a translation takes one spin's atoms to the other's, which makes the two spins' bands the same at every k-point. None of the orders that were searched is one."]}}